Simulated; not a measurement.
{"formula": "LiCaNiF6", "space_group": "P-31c", "property": "vacancy", "of": {"defect": "F vacancy", "charge": 0}, "method": {"name": "r²SCAN+U (U = 2.4 eV on Ni) supercell, relaxed in a fixed cell", "program": "dft", "known_error": ""}, "notes": ["It is in an antiferromagnetic supercell of 72 atoms that repeats every 10.2 Å.", "With a U, the energy of elemental F has a shift that is fitted to measured formation enthalpies.", "In the compound the chemical potential of F is at most its element's, and wherever it is lower, the vacancy costs less by as much.", "Only the neutral defect was calculated, though in a crystal with a gap a charged one may cost less.", "The remaining notes are on the crystal's structure and ground state.", "In our tests on five chlorides and bromides, the gap in r²SCAN with a U was up to 1.5 eV too narrow. We have tested no fluoride, whose gap may be several eV too narrow.", "r²SCAN+U can choose the wrong magnetic order, or give one to a crystal that really has none."], "caution": "The crystal's structure or ground state is in some doubt; see the notes after the results.", "values": {"formation_energy_with_its_atom_put_in_its_element_eV": 2.05, "element_as": "F₂'s fitted energy", "change_of_net_moment_muB": 1.0}, "structure": {"cell": {"a": 5.077, "c": 9.73}, "sites": [["Li", "2c", "1/3", "2/3", 0.25], ["Ca", "2b", 0, 0, 0], ["Ni", "2d", "2/3", "1/3", 0.25], ["F", "12i", 0.0159, 0.3648, 0.6408]], "relaxed_in": "r²SCAN+U (U = 2.4 eV on Ni)", "starting_structure": "a calculated one from the Materials Project"}, "ground_state": {"method": "r²SCAN+U", "program": "dft", "energy_above_hull_meV_per_atom": 23, "magnetic_order": "antiferromagnetic", "kind_of_order_is_decided_in_this_method": false}, "notes_on_the_results": {"notes": ["Relaxing moves the nearest atoms: 1 Ni by 0.18 Å outwards; 1 Li by 0.29 Å outwards; 1 Ca by 0.22 Å outwards.", "The crystal's gap in r²SCAN+U is 1.93 eV, and the vacancy leaves 4.0 electrons in it, about 0.5 eV above the valence band, and 4.0 electrons in it, about 1.3 eV above the valence band.", "Taken as a simple anion's, the vacancy frees one electron. A U can hold it on single atoms, so relaxations were started with it on chosen atoms, and with none chosen. In the lowest, it goes mainly to 1 Ni at 1.9 Å from the empty site. The moment within that atom's sphere is 1.7 μB, against 2.2 in the crystal. Every start ended in that state. Other placements may be lower.", "A learned potential (PET-OMat) gave DFT its first guess, and found no other low minimum by pushing the atoms around this vacancy.", "The remaining notes are on the crystal's structure and ground state.", "Another structure of this formula, one from the Materials Project in space group Cc, which starts out like the crystal and relaxes to a lower minimum that is 2% smaller in volume, lies 10 meV per atom below the crystal.", "The magnetic order is undecided, since the lowest states are too close to rank with confidence.", "The gap depends on the order: in r²SCAN+U and on the same k-points, another state, with a net moment of 3.0 μB per formula unit, has a gap that is 0.05 eV narrower."]}, "run_times": {"this_property": ["The learned potential PET-OMat, relaxations of a supercell with a vacancy (71 atoms, 1 defect position): 51 s on 16 vCPUs (Intel Xeon).", "r²SCAN+U relaxation in a fixed cell, 4 runs (9 k-points, spin-polarised): from 87 s (72 atoms, 5 steps) to 4.1 min (71 atoms, 9 steps) on 16 vCPUs (Intel Xeon), summing to 12 min.", "r²SCAN+U single point, 2 runs (18 atoms, spin-polarised): 25 s (36 k-points) and 63 s (108 k-points) on 4 vCPUs (Intel Xeon).", "r²SCAN+U single point (71 atoms, 3×3×3 k-mesh, spin-polarised): 3.1 min on 16 vCPUs (Intel Xeon).", "Together these used 4.3 vCPU-hours.", "Its runs, timed or not, include those on the perfect crystal, but not any shared ones behind its element's energy."]}}